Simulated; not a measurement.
{"formula": "RbKAgH3", "space_group": "P2_1/m", "property": "Bader charges", "method": {"name": "r²SCAN, with Bader's analysis of the density", "program": "our DFT code", "known_error": "In our tests on over 100 crystals, our DFT code's and VASP's mean charges of an element differed by 0.01 e in the median, and by about 0.3 e at most, in perchlorates, where our DFT code's match a calculation with all the electrons."}, "notes": ["Sites are numbered by element in the order of the structure's list, and are given only where an element's atoms differ by 0.05 e or more.", "A Bader charge is not an oxidation state: in a salt it's usually smaller, and in an alloy it also counts how the atoms share the space.", "Our own script averages the atoms' charges, and gives any maximum of the density on a bond between two like atoms of a non-metal or metalloid to those atoms.", "The remaining notes are on the crystal's structure and ground state.", "The gap in r²SCAN is typically 20 to 30% too narrow, by our tests."], "values": {"mean_charges_e": {"Rb": 0.8, "K": 0.8, "Ag": 0.06, "H": -0.55}, "charges_of_unlike_sites_e": {"H1": -0.43, "H2": -0.44, "H3": -0.78}, "mean_basin_volumes_Å3": {"Rb": 32.0, "K": 23.1, "Ag": 35.6, "H": 15.6}}, "structure": {"cell": {"a": 7.149, "b": 4.255, "c": 9.53, "beta": 105.66}, "sites": [["Rb", "2e", 0.0058, 0.25, 0.2915], ["K", "2e", 0.4645, 0.25, 0.6558], ["Ag", "2e", 0.3295, 0.25, 0.0162], ["H", "2e", 0.2512, 0.25, 0.8339], ["H", "2e", 0.3678, 0.25, 0.1983], ["H", "2e", 0.7557, 0.25, 0.5114]], "relaxed_in": "r²SCAN", "starting_structure": "a calculated one from the Alexandria database"}, "ground_state": {"method": "r²SCAN", "program": "our DFT code", "energy_above_hull_meV_per_atom": 48, "magnetic_order": "none"}, "run_times": {"this_property": ["Our DFT code, r²SCAN single point with Bader charges (12 atoms, 144 k-points): 22 s on 4 vCPUs (Intel Xeon)."]}}